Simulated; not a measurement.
{"formula": "Mn6RuPt", "space_group": "P4/mmm", "property": "magnetic moments under pressure", "method": {"name": "r²SCAN, from cells of slightly less and more volume with the shape and atoms relaxed, at 0 K", "program": "dft", "known_error": "In our tests of r²SCAN on three strongly magnetic metals, the net moment's fall with pressure was within 12% of the measured one in two of them, but three times too small in YFe₂, and in 29 crystals whose d ln m/d ln V was 1 or more, another meta-GGA found no magnetic order in half, and typically differed by a factor of two in the rest."}, "notes": ["r²SCAN can give V, Cr or Mn moments that are too large, or that the real metal lacks, and may then make it far too soft. In one test, on ten metals in which a third or more of the atoms were of those elements and had at least 1 μB, three bulk moduli were 24 to 43% below the measured ones, and the rest within 18%.", "The values leave out spin–orbit coupling.", "The remaining notes are on the crystal's structure and ground state.", "r²SCAN can give a metal moments that are too large, or that the real one lacks, and can choose the wrong order.", "r²SCAN's large moments on Mn made several metals' volumes over 5% too large in our tests."], "caution": "The crystal's structure or ground state is in some doubt; see the notes after the results.", "values": {"log_moment_slope_with_log_volume": 0.69, "hydrostatic_bulk_modulus_GPa": 126}, "structure": {"cell": {"a": 3.815, "c": 7.765}, "sites": [["Mn", "1a", 0, 0, 0], ["Mn", "1b", 0, 0, 0.5], ["Mn", "4i", 0, 0.5, 0.2459], ["Ru", "1c", 0.5, 0.5, 0], ["Pt", "1d", 0.5, 0.5, 0.5]], "relaxed_in": "r²SCAN", "starting_structure": "a calculated one from the Alexandria database"}, "ground_state": {"method": "r²SCAN", "program": "dft", "energy_above_hull_meV_per_atom": 9, "magnetic_order": "ferrimagnetic"}, "notes_on_the_results": {"notes": ["With 2% less and more volume (steps of 0.02 in ln V), and the shape and atoms relaxed, in the same magnetic order, the pressure changes by +2.67 and −2.39 GPa, which is a bulk modulus of 126 GPa. Each 1% of volume changes a by 0.32% and c by 0.36%.", "The integral of the spin density's size, which is 3.01 μB per atom, changes by −1.39% when squeezed and by +1.38% when stretched, so d ln m/d ln V is 0.69. The net moment changes by −0.079 and +0.091 μB per formula unit.", "The remaining notes are on the crystal's structure and ground state.", "A non-collinear magnetic order, of which none was calculated, is likely to be lower.", "In its magnetic order, a distortion strains the crystal by up to 1.8%, which is averaged out in the structure that is given."]}, "run_times": {"this_property": ["r²SCAN relaxation in a fixed cell, 8 runs (8 atoms, 800 k-points, spin-polarised): from 24 s (2 steps) to 30 s (3 steps) on 16 vCPUs (AMD EPYC), summing to 3.5 min."]}}